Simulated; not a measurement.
{"material": "amorphous SiO₂/largely crystalline HfO₂ with an oxide layer of 50% In and 50% Ti", "family": "dipole layers between amorphous silica and largely crystalline hafnia", "design": {"dopant": "In", "codopant": "Ti", "share": 50}, "added_cations_1e14_per_cm2": {"In": 3.63, "Ti": 3.63}, "method": "Learned potentials made this structure. NEP89 quenched the two films, and PET-MAD relaxed them, and then, with every mass set to 25 u, melted the middle of the stack at 5000 K, held it at 3200 K for 4.5 ps, cooled it to 1400 K in 9 ps and then to 100 K, and relaxed it. r²SCAN at 500 eV (PAW, Γ point, dipole correction) then relaxed it for up to 12 steps, towards 0.12 eV/Å. Atoms tagged 0 stayed where the potentials put them, and those tagged 2 moved as one body. The undoped stacks' and crystalline oxides' values were calculated beforehand in the DFT code, with the same PAW files. A threshold shift is the vacuum step of a blank, which is the same stack with a layer of HfO₂, less this stack's.", "check_against_measurements": "This method missed its check: for six elements, differences between mean shifts were 0.32 V off, where 0.25 was allowed and predicting no change gives 0.44. That supports a large change's direction, and not its size. The other quantities are unchecked. No measured shift was compared for In. Measured with Ti alone, in other stacks: about +0.25 V for 1 nm of its oxide (Maeng et al., Applied Physics Letters 96, 082905, 2010).", "limits": "There is no silicon channel, gate metal or fixed charge, and the layer was put at the interface by hand. The potentials have no explicit long-range electrostatics. PET-MAD's energies favour large dipoles more than r²SCAN's do, so it probably exaggerates differences between layers. The slab's free faces can set its gap. The melt's height is fixed by an assumed volume for each oxide, which the added thickness mostly repeats.", "note": "This is one small glass. Its step scatters from glass to glass by 0.6 to 1.2 V, depending on the layer, so only the mean of many is a prediction. A state's shares are as the DFT code divides it among the atoms, and another division would give other shares.", "zero_of_the_shifts": "The blank only adds HfO₂ to HfO₂, which should shift nothing, yet its vacuum step lies 0.26 ± 0.05 V from that of the stack with no layer, for an unknown cause. So the zero of these shifts is unsure by about that much, and those from the blank were mostly more negative than the measured ones. This layer's mean shift is negative from the blank and positive from the stack with no layer, so the calculation doesn't show which way it moves a threshold.", "threshold_shift_of_all_cells_V": {"mean": -0.048, "standard_error": 0.059, "cells": 126, "mean_from_the_stack_with_no_layer": 0.223}, "r2SCAN": {"vacuum_step_hafnia_less_silica_eV": -1.181, "slab_gap_eV": 3.254, "highest_filled_state_shares": {"Si": 0.0, "O": 0.95, "Hf": 0.05, "Ti": 0.0, "In": 0.0}, "lowest_empty_state_shares": {"Si": 0.01, "O": 0.22, "Hf": 0.02, "Ti": 0.74, "In": 0.01}, "threshold_shift_V": 0.021, "largest_force_left_eV_per_angstrom": 0.094, "dopants": {"In": {"effective_coordination_number": 5.03, "oxygen_bond_angstrom": 2.156, "share_of_its_oxygens_on_Si": 0.11, "share_of_its_oxygens_on_Hf": 0.84}, "Ti": {"effective_coordination_number": 4.45, "oxygen_bond_angstrom": 1.862, "share_of_its_oxygens_on_Si": 0.29, "share_of_its_oxygens_on_Hf": 0.59}}, "Si_O_Si_bridges": 44, "oxygens_on_one_Si": 8, "O_O_bonds": 0}, "structure_from_the_learned_potentials": {"cell_angstrom": [10.5, 10.5, 29.0], "elements": "Si Si O O Si O Si O Si Si O O O O O O Si O O Si O O Si O O O O O Si O O O O Si O O Si Si O O Si O Si Si O O Si Si O O O O O O Si O O O O O O O Si O O Si O Si Si O O Si O O O O O O Hf O Hf O O O Hf O O O O O O O Hf O O Hf O O O Hf O Hf Hf Hf Hf O Hf O Hf Hf O Hf O O O O O Hf O O Hf Hf O O Hf Hf O O O O O O O O O Hf Hf O O O Hf O Hf Hf O O Ti O O Ti O O In Ti O O In O In O Ti O O O O In", "tags": "0101000011100001110111100100111111100110000111000101011000111001111011102221111221112111112212221111212212212112212121122121211112111222112111121111111111111111111111", "positions_angstrom": [[4.026, 0.804, 6.034], [8.693, 3.765, 13.233], [7.85, 9.579, 5.188], [8.044, 5.805, 9.761], [6.425, 9.243, 5.945], [7.815, 1.216, 8.401], [9.622, 6.257, 5.863], [5.628, 2.714, 8.681], [6.273, 8.079, 11.32], [2.863, 2.364, 10.713], [3.249, 5.803, 11.71], [0.784, 2.546, 5.343], [5.471, 4.987, 5.394], [0.204, 5.222, 5.162], [9.85, 6.064, 7.482], [6.251, 7.651, 9.747], [6.877, 2.03, 9.391], [1.776, 10.004, 9.483], [6.724, 6.075, 7.455], [6.644, 6.228, 9.075], [10.085, 4.288, 9.344], [3.697, 3.659, 10.224], [1.184, 3.035, 13.256], [9.876, 7.841, 5.516], [8.093, 5.905, 5.353], [5.298, 9.38, 11.515], [2.8, 4.302, 5.282], [1.184, 4.244, 7.355], [8.746, 4.42, 10.207], [6.301, 0.961, 10.417], [1.476, 5.98, 9.451], [2.269, 1.912, 9.275], [8.285, 2.234, 13.507], [4.682, 3.993, 8.988], [5.511, 5.218, 9.588], [3.598, 0.368, 7.567], [8.024, 10.09, 8.311], [1.916, 6.443, 10.992], [5.752, 6.883, 12.275], [4.524, 2.376, 5.878], [1.084, 0.961, 5.646], [5.212, 10.276, 5.561], [9.383, 9.387, 5.758], [8.871, 9.36, 11.233], [10.281, 3.832, 13.81], [3.912, 1.296, 11.424], [1.238, 4.073, 5.744], [2.177, 0.593, 8.356], [4.113, 4.438, 7.535], [7.906, 10.223, 14.628], [6.049, 7.687, 5.547], [2.376, 7.977, 10.798], [2.629, 0.649, 5.165], [8.292, 9.524, 9.751], [7.76, 0.706, 13.362], [6.734, 9.429, 7.548], [9.28, 9.691, 7.363], [1.032, 0.646, 7.234], [7.748, 3.186, 10.025], [1.611, 2.745, 11.696], [0.777, 6.352, 12.129], [10.432, 10.447, 5.064], [4.257, 4.004, 5.977], [8.692, 0.197, 12.109], [9.02, 4.331, 11.774], [1.506, 9.317, 10.927], [10.415, 8.966, 11.075], [0.467, 5.274, 8.375], [5.338, 0.508, 11.612], [7.815, 8.289, 11.869], [6.109, 0.988, 17.534], [6.55, 6.152, 5.86], [5.473, 9.771, 23.124], [7.939, 8.352, 21.781], [2.924, 9.894, 23.237], [6.558, 7.237, 15.237], [8.757, 1.158, 17.541], [0.136, 1.263, 21.219], [2.237, 2.754, 17.805], [10.446, 9.922, 23.28], [9.775, 1.348, 22.927], [1.207, 6.381, 19.584], [0.188, 8.216, 21.239], [8.458, 4.467, 16.539], [9.542, 4.685, 22.794], [1.291, 3.527, 16.151], [1.054, 8.258, 17.693], [8.772, 6.488, 19.753], [3.21, 4.628, 17.473], [0.242, 4.698, 21.229], [3.035, 6.552, 23.164], [7.963, 4.5, 21.61], [4.942, 1.316, 19.216], [0.539, 3.011, 23.073], [8.408, 6.377, 23.255], [6.695, 9.956, 21.554], [3.644, 2.932, 19.453], [2.294, 10.012, 15.57], [5.382, 5.089, 21.038], [2.171, 6.534, 17.762], [5.503, 1.296, 21.318], [4.834, 8.349, 18.983], [4.178, 8.234, 22.675], [1.868, 3.007, 21.548], [7.622, 10.042, 17.941], [2.691, 8.261, 21.261], [1.58, 9.958, 21.631], [9.079, 3.13, 19.17], [4.23, 1.048, 22.928], [10.176, 1.236, 19.092], [3.884, 6.55, 19.096], [9.6, 8.027, 22.832], [0.348, 6.437, 23.136], [6.279, 10.071, 19.597], [2.768, 4.799, 21.32], [3.548, 8.132, 17.126], [5.756, 1.738, 23.936], [4.787, 4.643, 19.037], [5.471, 8.072, 20.972], [8.626, 2.957, 23.636], [6.904, 6.326, 21.737], [9.936, 4.926, 19.383], [8.014, 0.867, 22.206], [8.792, 8.618, 17.196], [4.298, 4.935, 22.829], [6.568, 5.11, 15.627], [8.934, 10.032, 19.521], [1.134, 10.128, 19.562], [0.094, 9.024, 14.202], [3.454, 3.012, 22.998], [7.697, 4.733, 13.993], [5.986, 5.236, 17.578], [1.093, 2.958, 19.444], [5.527, 6.764, 23.111], [2.708, 1.143, 21.406], [1.662, 6.462, 21.566], [4.928, 8.448, 15.63], [6.117, 3.01, 19.15], [5.986, 4.29, 23.615], [6.243, 2.976, 15.894], [2.189, 9.94, 17.675], [6.027, 8.675, 17.429], [10.259, 4.875, 15.814], [6.815, 2.805, 22.696], [3.648, 1.273, 17.496], [3.676, 2.662, 15.445], [2.984, 4.322, 15.366], [3.719, 9.938, 19.141], [1.942, 10.037, 12.317], [1.378, 10.335, 14.077], [0.267, 5.456, 17.637], [4.656, 5.174, 14.665], [7.566, 2.889, 17.648], [4.299, 6.276, 13.105], [1.844, 6.055, 15.636], [5.07, 10.362, 15.276], [9.971, 8.184, 19.1], [1.011, 1.615, 13.98], [8.62, 8.325, 15.137], [3.645, 7.664, 14.053], [5.026, 1.529, 16.02], [6.161, 0.875, 12.962], [9.736, 6.572, 14.908], [2.275, 4.136, 13.709], [0.998, 1.114, 17.539], [1.069, 7.159, 13.988]]}, "structure_after_r2SCAN": {"cell_angstrom": [10.5, 10.5, 29.0], "elements": "Si Si O O Si O Si O Si Si O O O O O O Si O O Si O O Si O O O O O Si O O O O Si O O Si Si O O Si O Si Si O O Si Si O O O O O O Si O O O O O O O Si O O Si O Si Si O O Si O O O O O O Hf O Hf O O O Hf O O O O O O O Hf O O Hf O O O Hf O Hf Hf Hf Hf O Hf O Hf Hf O Hf O O O O O Hf O O Hf Hf O O Hf Hf O O O O O O O O O Hf Hf O O O Hf O Hf Hf O O Ti O O Ti O O In Ti O O In O In O Ti O O O O In", "tags": "0101000011100001110111100100111111100110000111000101011000111001111011102221111221112111112212221111212212212112212121122121211112111222112111121111111111111111111111", "positions_angstrom": [[4.026, 0.804, 6.034], [8.713, 3.78, 13.187], [7.85, 9.579, 5.188], [8.043, 5.8, 9.745], [6.425, 9.243, 5.945], [7.815, 1.216, 8.401], [9.622, 6.257, 5.863], [5.628, 2.714, 8.681], [6.3, 8.09, 11.311], [2.869, 2.36, 10.696], [3.256, 5.794, 11.642], [0.784, 2.546, 5.343], [5.471, 4.987, 5.394], [0.204, 5.222, 5.162], [9.85, 6.064, 7.482], [6.275, 7.67, 9.738], [6.874, 2.028, 9.385], [1.773, 9.988, 9.457], [6.724, 6.075, 7.455], [6.645, 6.236, 9.069], [10.09, 4.28, 9.33], [3.702, 3.651, 10.211], [1.19, 3.053, 13.209], [9.876, 7.841, 5.516], [8.093, 5.905, 5.353], [5.332, 9.388, 11.549], [2.8, 4.302, 5.282], [1.184, 4.244, 7.355], [8.746, 4.415, 10.179], [6.296, 0.942, 10.391], [1.476, 5.996, 9.427], [2.259, 1.906, 9.272], [8.312, 2.257, 13.496], [4.689, 3.998, 8.983], [5.509, 5.23, 9.585], [3.598, 0.368, 7.567], [8.024, 10.09, 8.311], [1.921, 6.456, 10.957], [5.779, 6.869, 12.225], [4.524, 2.376, 5.878], [1.084, 0.961, 5.646], [5.212, 10.276, 5.561], [9.383, 9.387, 5.758], [8.885, 9.377, 11.226], [10.295, 3.846, 13.761], [3.912, 1.295, 11.415], [1.238, 4.073, 5.744], [2.177, 0.593, 8.356], [4.113, 4.438, 7.535], [7.877, 10.244, 14.589], [6.049, 7.687, 5.547], [2.402, 7.985, 10.768], [2.629, 0.649, 5.165], [8.297, 9.526, 9.75], [7.762, 0.744, 13.33], [6.734, 9.429, 7.548], [9.28, 9.691, 7.363], [1.032, 0.646, 7.234], [7.744, 3.18, 10.026], [1.606, 2.737, 11.659], [0.784, 6.383, 12.093], [10.432, 10.447, 5.064], [4.257, 4.004, 5.977], [8.695, 0.222, 12.086], [9.047, 4.335, 11.736], [1.512, 9.309, 10.898], [10.424, 8.97, 11.068], [0.467, 5.274, 8.375], [5.343, 0.522, 11.602], [7.837, 8.306, 11.883], [6.129, 1.002, 17.375], [6.55, 6.152, 5.86], [5.51, 9.791, 22.981], [7.976, 8.372, 21.638], [2.961, 9.915, 23.094], [6.53, 7.26, 15.09], [8.785, 1.188, 17.393], [0.161, 1.302, 21.075], [2.265, 2.768, 17.67], [10.484, 9.942, 23.137], [9.812, 1.368, 22.784], [1.21, 6.396, 19.458], [0.214, 8.233, 21.092], [8.454, 4.522, 16.462], [9.579, 4.705, 22.651], [1.283, 3.592, 16.064], [1.07, 8.288, 17.598], [8.763, 6.493, 19.656], [3.223, 4.661, 17.376], [0.277, 4.718, 21.092], [3.072, 6.572, 23.022], [8.0, 4.52, 21.467], [4.978, 1.331, 19.075], [0.576, 3.031, 22.931], [8.445, 6.398, 23.112], [6.732, 9.976, 21.411], [3.665, 2.935, 19.331], [2.297, 9.994, 15.47], [5.423, 5.093, 20.897], [2.186, 6.563, 17.657], [5.54, 1.316, 21.175], [4.875, 8.362, 18.836], [4.215, 8.254, 22.532], [1.905, 3.027, 21.405], [7.659, 10.063, 17.768], [2.728, 8.281, 21.118], [1.617, 9.978, 21.488], [9.094, 3.14, 19.048], [4.267, 1.068, 22.785], [10.2, 1.265, 18.952], [3.893, 6.579, 18.993], [9.637, 8.047, 22.689], [0.385, 6.458, 22.993], [6.322, 10.087, 19.441], [2.806, 4.819, 21.177], [3.566, 8.147, 17.014], [5.793, 1.758, 23.793], [4.782, 4.667, 18.92], [5.5, 8.103, 20.829], [8.663, 2.978, 23.493], [6.941, 6.346, 21.594], [9.949, 4.938, 19.257], [8.051, 0.888, 22.063], [8.791, 8.602, 17.05], [4.335, 4.955, 22.686], [6.556, 5.151, 15.534], [8.973, 10.052, 19.357], [1.168, 10.174, 19.433], [0.061, 9.072, 14.102], [3.492, 3.032, 22.855], [7.725, 4.765, 13.933], [5.973, 5.316, 17.469], [1.113, 3.004, 19.296], [5.564, 6.784, 22.968], [2.745, 1.163, 21.263], [1.699, 6.482, 21.424], [4.916, 8.491, 15.504], [6.128, 3.035, 18.984], [6.024, 4.311, 23.473], [6.223, 3.027, 15.786], [2.214, 9.958, 17.581], [6.036, 8.729, 17.261], [10.239, 4.923, 15.714], [6.853, 2.825, 22.553], [3.677, 1.277, 17.382], [3.649, 2.7, 15.402], [2.98, 4.374, 15.289], [3.755, 9.94, 19.02], [1.968, 10.044, 12.271], [1.36, 10.359, 14.007], [0.257, 5.519, 17.517], [4.656, 5.183, 14.582], [7.587, 2.907, 17.509], [4.305, 6.278, 13.029], [1.882, 6.1, 15.547], [5.023, 10.39, 15.132], [9.963, 8.182, 18.974], [1.02, 1.643, 13.949], [8.595, 8.316, 14.988], [3.626, 7.674, 13.948], [5.021, 1.556, 15.893], [6.175, 0.955, 12.925], [9.775, 6.613, 14.792], [2.285, 4.159, 13.632], [1.028, 1.139, 17.408], [1.123, 7.238, 13.921]]}, "run_times": ["melt and quench of 2 cells with the learned potential PET-MAD, 64 runs (166 atoms): 2,006 to 6,057 s each on 4 vCPUs (AMD EPYC, Intel Xeon).", "r²SCAN relaxation, 127 runs (166 atoms): 87 to 971 s each on 16 vCPUs (AMD EPYC, Intel Xeon).", "HSE06 single point, 4 runs (166 atoms): 554 to 1,938 s each on 16 vCPUs (AMD EPYC, Intel Xeon)."]}